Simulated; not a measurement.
{"formula": "KCaGeCl5", "space_group": "C2/c", "property": "spin–orbit splittings at the band edges", "method": {"name": "r²SCAN with spin–orbit coupling", "program": "dft", "known_error": "In our tests on 11 semiconductors with no atom heavier than tellurium, r²SCAN's split-off energies were typically 5% under the measured ones (in Carrier and Wei, arXiv:cond-mat/0403409), while its gaps are usually too narrow, and its spin splittings have had only one test against measurement (Sakano et al., arXiv:1205.3005)."}, "notes": ["The bands, and so the gap, were made self-consistent with spin–orbit coupling, with no atom moved.", "The crystal has an inversion, which with time reversal keeps every level twofold, so no band's spins are split.", "Coordinates of k are in the reciprocal axes of the conventional cell.", "The remaining notes are on the crystal's structure and ground state.", "The gap of a halide in r²SCAN+rVV10 is typically 25 to 35% too narrow, by our tests."], "structure": {"cell": {"a": 9.712, "b": 10.815, "c": 9.775, "beta": 113.96}, "sites": [["K", "4e", 0, 0.0813, 0.25], ["Ca", "4c", 0.25, 0.25, 0], ["Ge", "4e", 0, 0.4899, 0.25], ["Cl", "4e", 0, 0.7946, 0.25], ["Cl", "8f", 0.0269, 0.3351, 0.0878], ["Cl", "8f", 0.2086, 0.0163, 0.0815]], "relaxed_in": "r²SCAN+rVV10", "starting_structure": "a calculated one from the Alexandria database"}, "values": {"r²SCAN_gap_without_the_coupling_eV": 4.01, "r²SCAN_gap_with_the_coupling_eV": 4.0, "valence_top_at": "near k = (0.36, 0, −0.6)", "conduction_bottom_at": "zone-boundary point k = (0.5, 0.5, −0.5)", "valence_spin_splitting_meV": 0, "valence_spin_splitting_coefficient_α_eV_Å": 0, "conduction_spin_splitting_meV": 0, "conduction_spin_splitting_coefficient_α_eV_Å": 0}, "ground_state": {"method": "r²SCAN+rVV10", "program": "dft", "energy_above_hull_meV_per_atom": 73, "magnetic_order": "none"}, "notes_on_the_results": {"notes": ["Without the coupling, neither edge is a threefold level that lies clear of the other bands, so no split-off energy is given."]}, "run_times": {"this_property": ["r²SCAN single point (16 atoms, 30 k-points): 20 s on 4 vCPUs (Intel Xeon).", "r²SCAN single point (16 atoms, 100 k-points): 7 s on 16 vCPUs (Intel Xeon).", "r²SCAN single point with band energies, 3 runs (16 atoms, 30 k-points): from 13 s (bands at 46 k-points) to 18 s (bands at 30 k-points) on 16 vCPUs (Intel Xeon), summing to 49 s.", "r²SCAN+SOC single point with band energies (16 atoms, 30 k-points, with a search for the band edges over many further k-points): 37 s on 16 vCPUs (Intel Xeon).", "Together these used 26 vCPU-minutes."]}}